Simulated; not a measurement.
{"formula": "BaAu2Zn2", "space_group": "I4/mmm", "property": "electron–phonon coupling and superconductivity", "method": {"name": "An attempt at harmonic phonons and their coupling to the electrons by linear response in r²SCAN, without spin–orbit coupling, and then at the isotropic Eliashberg equations, with an assumed μ* of 0.13, the conventional value (arXiv:cond-mat/9604124), which we take at the phonons' root mean square energy", "program": "dft", "known_error": "In our tests, several metals that have been made had an imaginary phonon in PBEsol, and of the 48 that didn't, three had one in r²SCAN."}, "notes": ["Spin–orbit coupling is left out, which may matter with Au."], "caution": "Some of these results are doubtful; see the notes after them.", "values": {"electron_phonon_coupling_lambda": null, "superconducting_temperature_K": null}, "structure": {"cell": {"a": 4.463, "c": 11.475}, "sites": [["Ba", "2a", 0, 0, 0], ["Au", "4e", 0, 0, 0.3723], ["Zn", "4d", 0, 0.5, 0.25]], "relaxed_in": "r²SCAN", "starting_structure": "a calculated one from the Open Quantum Materials Database"}, "ground_state": {"method": "r²SCAN", "program": "dft", "energy_above_hull_meV_per_atom": 13, "magnetic_order": "none"}, "notes_on_the_results": {"notes": ["No value is given. In r²SCAN it has an imaginary harmonic phonon, of 1.0i meV at q = (0.25, 0.25, 1) in the reciprocal axes of the cell that is given, which is small enough to be an error of the meshes or the functional. In that phonon, Au has 44% of the atoms' mean square displacement, Zn 40% and Ba 15%. That displacement is 57% in the plane of a and b and 43% along c. Of the mean square motion between Au and its nearest neighbours (Zn), nearly all is across the bonds. The interpolated phonons have a larger imaginary one, of 1.4i meV, which may be a real instability or the interpolation's fault. There were 4 runs, in which the phonons' mesh, the k-points and the Fermi surface's mesh stood for supercells of the following widths. At 11, 33 and 89 Å, some phonons came out imaginary between the calculated wavevectors, and λ was 0.52. At 13, 38 and 102 Å, some phonons came out imaginary between the calculated wavevectors, and λ was 0.60. At 17, 34 and 102 Å, a calculated phonon was imaginary, at 0.9i meV. At 17, 51 and 102 Å, a calculated phonon was imaginary, at 1.0i meV. The last run that gave numbers is the one at 13, 38 and 102 Å.", "The run's numbers follow all the same. They may be far off.", "The DFT code relaxed the crystal again in r²SCAN, where its volume is the same and its cell's proportions change by 3%. Linear response gave its harmonic phonons and their coupling to the electrons, on a mesh that stands for a supercell 13 Å wide. The electrons' smearing of 0.4 eV, with which the phonons were calculated, can hide a weak charge-density wave. For the sums over the Fermi surface, the phonons and their coupling were interpolated onto a much denser mesh.", "Coupling: λ = 0.60, with 0.45 states per eV per atom at r²SCAN's Fermi level. The phonons that couple have a logarithmic mean of 4.8 meV and a root mean square of 8.7 meV, so λ⟨ω²⟩ = 46 meV². That product goes inversely as the mass of the atoms that move, so it weighs light atoms most, and compares the strength of scattering only between crystals of like masses. The highest phonon is 19.7 meV.", "Phonons under 5.1 meV give half of λ. By wavevector, the 35% of the zone that couples most strongly gives half. The three lowest of the 15 branches give 62%. By the atoms that move, Ba gives 0.10, Au gives 0.33 and Zn gives 0.17.", "Transition: the isotropic Eliashberg equations give 0.71 K with an assumed repulsion of μ* = 0.13 at the phonons' root mean square energy, 1.1 K with 0.10 and 0.44 K with 0.16. McMillan's formula gives 0.91 K, and Allen and Dynes's 0.94 K.", "The anisotropic equations, which let the gap vary over the Fermi surface as it can in a clean crystal, and follow the density of states away from the Fermi level, give 0.76 K. At a quarter of that temperature, the middle 90% of the states at the Fermi level have gaps of 0.095 to 0.143 meV, a spread of 42% of their mean. With a transition under 1 K, that spread is unsure, and isn't among the values.", "The coupling makes the electrons 1 + λ = 1.60 times as heavy, and with that their heat capacity over the temperature is γ = 8.42 mJ/(mol K²) per formula unit. The bands alone give a plasma energy of E = 5.3 eV and a Fermi speed of v = 0.74 × 10⁶ m/s, in the mean over directions. Without defects, the London penetration depth is then ħc√(1 + λ)/E = 47 nm. Mitrović's fit gives a superconducting gap of Δ = 0.109 meV for the isotropic transition, and so a coherence length of ħv/(πΔ(1 + λ)) = 886 nm.", "With an eighth of the points on the mesh for the Fermi surface, λ comes out within 1%, and the transition within 0.1 K. The full mesh's density of states is within 3% of the converged one. These numbers are from the run at 13, 38 and 102 Å. At q = (0.5, 0, 0.5) in the reciprocal axes of the cell that is given, where a distortion would double the primitive cell, the phonons are merely interpolated, so an instability there could be missed. The usual correction of the interpolated phonons, from a finer mesh of k-points, couldn't be had, so they are interpolated plainly, which can put λ a fifth or more off."]}, "run_times": {"this_property": ["r²SCAN single point, 2 runs (5 atoms): 5 s (75 k-points) and 13 s (864 k-points) on 4 vCPUs (Intel Xeon).", "r²SCAN relaxation (5 atoms, 400 k-points, 5 steps): 18 s on 4 vCPUs (Intel Xeon).", "r²SCAN DFPT electron–phonon coupling with its ground state, Boltzmann resistivity and Eliashberg equations (5 atoms, 243 k-points, 9-point q-mesh, 4,608-point fine k- and q-mesh): 2.1 h on 16 vCPUs (Intel Xeon).", "r²SCAN DFPT electron–phonon coupling with its ground state, Boltzmann resistivity and Eliashberg equations (5 atoms, 432 k-points, 16-point q-mesh, 8,192-point fine k- and q-mesh): 41 min on 60 vCPUs (Intel Xeon).", "r²SCAN DFPT electron–phonon coupling with its ground state, Boltzmann resistivity and Eliashberg equations, completed despite an imaginary phonon, 2 runs (5 atoms, 32-point q-mesh, 6,912-point fine k- and q-mesh): 17 min (256 k-points) and 20 min (864 k-points) on 60 vCPUs (Intel Xeon).", "Together these used 112 vCPU-hours."]}}